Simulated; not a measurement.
{"formula": "Sr2Sn", "space_group": "Pnma", "property": "refractive index and optical absorption", "method": {"name": "r²SCAN by independent particles, moved to HSE06's gap, without excitons, local fields, phonons or spin–orbit coupling", "program": "dft", "known_error": "In our tests on 54 crystals with direct gaps over 1.2 eV, it missed the refractive index measured below the gap by 3% on average, while Abbe numbers were about a quarter too high, and absorption near the edge was often only half the measured."}, "caution": "The crystal's structure or ground state is in some doubt; see the notes after the results.", "structure": {"cell": {"a": 8.462, "b": 5.377, "c": 10.102}, "sites": [["Sr", "4c", 0.0205, 0.25, 0.1793], ["Sr", "4c", 0.1544, 0.25, 0.5745], ["Sn", "4c", 0.2518, 0.25, 0.8941]], "relaxed_in": "r²SCAN", "starting_structure": "a measured one from the Crystallography Open Database"}, "values": {"refractive_index_at_long_wavelengths": 3.7, "electronic_permittivity": 13.7, "refractive_index_at_589_nm": 4.05, "refractive_index_at_589_nm_by_polarisation": {"along a": 4.1, "along b": 3.6, "along c": 4.43}, "birefringence_at_long_wavelengths": 0.06, "birefringence_at_589_nm": 0.834, "abbe_number": null, "onset_of_direct_absorption_at_1_per_μm_eV": 0.82, "onset_above_band_gap_eV": 0.23, "onset_of_direct_absorption_at_10_per_μm_eV": 1.46, "direct_absorption_at_589_nm_per_μm": 64, "efficiency_of_an_ideal_solar_cell_0.5_μm_thick_by_direct_absorption_percent": 15.7}, "ground_state": {"method": "r²SCAN", "program": "dft", "energy_above_hull_meV_per_atom": 0, "magnetic_order": "none"}, "notes_on_the_results": {"notes": ["Every transition is moved up by 0.07 eV, which makes the least direct gap 0.59 eV, as in HSE06. That is also its band gap.", "The transition across r²SCAN's least direct gap, at Γ, is forbidden or nearly so: its Kane energy 2|p|²/m is under 0.01 eV. The first transition at that point whose mean Kane energy is 1 eV or more lies 0.20 eV higher.", "Some polarisation reaches 1 per μm at 0.79 eV, and at 1.31 eV all of them do, a spread of 0.53 eV. By axis, it is first reached at 1.19 eV along a, 0.79 eV along b and 1.31 eV along c.", "Up to 8 eV, the mean ε₂, smoothed, has a peak of 23 at 2.1 eV.", "Light of 589 nm lies above the direct gap, so the index there is the real part of a complex one, which we haven't tested and which can change fast with the wavelength. The mean index doesn't rise from 656 nm to 486, where it is 4.28 and 2.62, so it has no Abbe number.", "Sunlight (AM1.5G) offers 62.6 mA/cm² above the band gap of 0.59 eV, of which a film 500 nm thick on a mirror, with no reflection at its front, absorbs 53.4. With only the radiative loss of a perfect absorber with that gap, a film's efficiency would be 15.7%.", "The onsets share the error of HSE06's gap. In our tests on 27 semiconductors to which it gave under 1 eV, HSE06 missed the measured gap by 0.2 eV on average.", "The remaining notes are on the crystal's structure and ground state.", "Learned potentials relaxed some other structures of this formula and put them higher, and DFT didn't calculate them, so one may still be lower.", "At its size, the gap in r²SCAN is typically 20 to 40% too narrow, by our tests, and can be under half the real one."]}, "run_times": {"this_property": ["HSE06 single point with band energies (12 atoms, 32 k-points, bands at 2 k-points): 21 s on 32 vCPUs (AMD EPYC).", "r²SCAN single point with independent-particle optics, 2 runs (12 atoms, 90 k-points): 26 s (1 k-point for the optics, 62 empty bands) and 8.5 min (118 empty bands) on 4 vCPUs (AMD EPYC).", "Together these used 47 vCPU-minutes."]}}